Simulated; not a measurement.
{"formula": "Sb2Te3", "space_group": "R-3m", "property": "the elastic constants, and the bulk, shear and Young's moduli", "method": {"name": "small strains, starting from the crystal as relaxed in r²SCAN+rVV10", "program": "our DFT code", "run_in": "r²SCAN+rVV10", "as_run": ["Our DFT code strained the relaxed crystal, in r²SCAN+rVV10."], "by_quantity": ["bulk modulus: r²SCAN+rVV10, Hill's mean"], "in_general": "The cell is strained slightly along each independent direction, its atoms are relaxed, and the elastic constants are read from the stresses, in the ground state's own method and magnetic order. The moduli are Hill's means for a dense polycrystal at 0 K. They say how a perfect crystal gives at first, and nothing of when it yields or breaks. Our DFT code, VASP or ABINIT gives the forces and stresses, and our own scripts fit the constants to them. Outside our DFT code they also relax the atoms, and they correct VASP's stress for its cutoff."}, "notes": ["Our DFT code strained the relaxed crystal, in r²SCAN+rVV10."], "values": {"bulk_modulus_in_GPa": 31, "shear_modulus_in_GPa": 20, "Young's_modulus_in_GPa": 50}, "structure": {"cell": {"a": 4.284, "c": 31}, "sites": [["Sb", "6c", 0, 0, 0.3971], ["Te", "3a", 0, 0, 0], ["Te", "6c", 0, 0, 0.2148]], "relaxed_in": "r²SCAN+rVV10", "starting_structure": "a measured one from the Crystallography Open Database"}, "notes_on_the_results": {"notes": ["Elastic constants in GPa (atoms relaxed under strains of about 1%, x along a and y in the plane of a and b): C₁₁ = 77.3, C₁₂ = 19.4, C₁₃ = 18.7, C₃₃ = 33.2, C₄₄ = 20.8, C₁₄ = −10.8.", "A polycrystal, by Hill's mean: bulk modulus 31.0 GPa, shear modulus 20.2 GPa, Young's modulus 49.8 GPa, Poisson's ratio 0.23."]}, "run_times": {"this_calculation": ["Our DFT code, r²SCAN+rVV10 relaxation in a fixed cell for the elastic constants, 5 runs (5 atoms, 16×16×16 k-mesh): from 48 s (3 steps) to 7.8 min (5 steps) on 16 vCPUs (Intel Xeon), summing to 24 min.", "Our DFT code, r²SCAN+rVV10 single point for the elastic constants (5 atoms, 16×16×16 k-mesh): 31 s on 16 vCPUs (Intel Xeon).", "Together these used 6.5 vCPU-hours."]}}